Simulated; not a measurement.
{"formula": "Tb5Au2Bi", "space_group": "I4/mcm", "property": "Mössbauer parameters", "of": {"nucleus": "197Au"}, "method": {"name": "r²SCAN", "program": "our DFT code", "known_error": "Those of linear gold(I) were 11 to 38% too small, and those of square-planar gold(III) up to 1.9 mm/s off, most of all where the measured one is near zero."}, "notes": ["Spin–orbit coupling is left out, which can move the gradients at and beside Au and Bi. In our tests it moved some heavy elements' by next to nothing, and Bi's in Bi₂Se₃ by over half.", "The line was fitted to shifts from −1.47 to +2.45 mm/s, so one outside that range may be further off.", "The remaining notes are on the crystal's structure and ground state.", "Tb is calculated as trivalent, with its 4f electrons held in the core, so their moment and levels are left out. Its PAW file is pslibrary's, regenerated with an added f projector that was set by agreement with VASP.", "The ground state's values with spin–orbit coupling are our DFT code's without it, plus the changes that VASP finds in r²SCAN, since our DFT code can't add it with our PAW files that hold 4f electrons in the core."], "structure": {"cell": {"a": 8.133, "c": 13.115}, "sites": [["Tb", "4c", 0, 0, 0], ["Tb", "16l", 0.1539, 0.6539, 0.1403], ["Au", "8h", 0.3621, 0.8621, 0], ["Bi", "4a", 0, 0, 0.25]], "relaxed_in": "r²SCAN", "starting_structure": "a calculated one from the Materials Project"}, "values": {"sites": {"Au": {"isomer_shift_mm_per_s": null, "quadrupole_splitting_mm_per_s": -1.83, "Vzz_1e21_V_per_m2": -16.0, "asymmetry": 0.7, "Vzz_axis": "at right angles to c"}}}, "ground_state": {"method": "r²SCAN", "program": "our DFT code", "energy_above_hull_meV_per_atom": null, "magnetic_order_without_4f_moments": "none"}, "notes_on_the_results": {"notes": ["The parameters are for atoms at rest. Velocities are for the γ ray of 77.3 keV. The splitting has the sign of eQVzz, for the ground level's tabulated quadrupole moment Q of +547 mb (Stone, IAEA, INDC(NDS)-0833, 2021).", "At Au the isomer shift comes out as +6.71 mm/s.", "By Löwdin's projections in our DFT code, Au's d orbitals hold 9.50 electrons, and dxy + dx²−y² − (dxz + dyz)/2 − dz² is +0.02, with z along the axis of Vzz. These counts move charge from anions to cations, so they compare only between sites with like neighbours, and to about 0.03 electron. A positive imbalance makes Vzz more positive, but uneven p orbitals, which aren't counted, often outweigh it.", "The isomer shift is against a source in Pt, from the density at the nucleus by a straight line that is fitted to the measured shifts of 12 sites. It misses those by nearly a fifth of their range, so the shift isn't given as a value. Any hyperfine field from the 4f moments of Tb is left out.", "The remaining notes are on the crystal's structure and ground state.", "We don't give the energy above the hull, which is in doubt."]}, "run_times": {"this_property": ["Our DFT code, r²SCAN single point with electric field gradients (16 atoms, 432 k-points): 2.3 min on 4 vCPUs (Intel Xeon).", "Our DFT code, r²SCAN single point with electric field gradients on a coarser k-mesh as a check (16 atoms, 200 k-points): 2.4 min on 4 vCPUs (Intel Xeon).", "Our DFT code, r²SCAN single point (16 atoms, 200 k-points): 45 s on 4 vCPUs (AMD EPYC).", "Together these used 22 vCPU-minutes."]}}